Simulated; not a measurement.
{"material": "amorphous Ti₈₀Si₁₅Ba₅ oxide", "family": "optical oxide films and glasses", "design": {"base": "Ti", "second": "Si", "second_percent": 15, "third": "Ba", "third_percent": 5, "fourth": null, "fourth_percent": 0}, "nominal_atomic_percent": {"Ba": 1.69, "O": 66.1, "Si": 5.08, "Ti": 27.12}, "method": "One cell of this glass, which learned potentials quenched from the melt and DFT then relaxed. One cell's values scatter about the glass's. Springs kept the hot anions from pairing. So fast a quench leaves more disorder than a real glass has, and the composition may really crystallise or unmix. VASP then calculated the cells in r²SCAN+rVV10 at one k-point, without spin. A cell counts as relaxed if no force is over 0.15 eV/Å. A learned potential proposes how the ions follow a strain or a field, and directions in which it slides are pinned. That can leave one cell's modulus a fifth too high. The moduli are Voigt's averages, an upper bound. Neighbours are counted within 1.32 times the cation's usual distance to its three nearest anions, and their means are over the cations. The mean bond length averages each kind of bond's median. The formation energy is from the elements' crystals and molecules, whose runs had their own cutoff and k-meshes, with no correction. The electrons' responses are plain r²SCAN's. The spectrum is of independent electrons on a finer mesh, with the empty bands raised by HSE06's shift. Tauc's line is fitted where α is 30,000 to 200,000 per cm, and no gap is given where it ends well below the cells' lowest transitions. The index is at 633 nm, from ε∞ in a finite field, with that spectrum's dispersion.", "check_against_measurements": {"summary": "Against measurements on dense films and bulk glasses of oxides and oxynitrides, this method's mean error, and its root-mean-square error in a change, were: density 1% low and 5% (45 cases); Young's modulus 18% low and 21% (29 cases); index 1% high and 3% (34 cases); dielectric constant κ 3% low and 37% (76 cases); Tauc gap 13% low and 23% (31 cases, and 1 with no value). Over amorphous materials of all sorts, they were 1% high and 2% for 50 bond lengths, and 1% high and 13% for 53 coordination numbers. No formation energy or thermal conductivity was compared.", "properties": {"density": {"bar": "met", "least_change_taken_as_resolved": "12%"}, "Young's modulus": {"bar": "missed, with an error in a change of 21% (23% among films), against a bar of 11% and 64% for predicting no change", "least_change_taken_as_resolved": "26%"}, "refractive index": {"bar": "missed, with an error in a change of 4.1% among films, against a bar of 3.5% and 19% for predicting no change", "least_change_taken_as_resolved": "7%"}, "dielectric constant κ": {"bar": "missed, with an error in a change of 37% (45% among films), against a bar of 15% and 90% for predicting no change", "least_change_taken_as_resolved": "57%"}, "Tauc gap": {"bar": "missed, with an error in a change of 23%, against a bar of 9% and 39% for predicting no change", "least_change_taken_as_resolved": "26%"}, "mean bond length": {"bar": "missed, with an error in a change of 2.7% among films, against a bar of 2% and 22% for predicting no change", "least_change_taken_as_resolved": "4%"}, "mean coordination number": {"bar": "missed, with an error in a change of 13% (15% among films), against a bar of 10% and 69% for predicting no change", "least_change_taken_as_resolved": "17%"}}}, "atoms_in_the_cell": {"Ba": 1, "O": 65, "Si": 5, "Ti": 27}, "density_g_per_cm3": 3.885, "youngs_modulus_gpa": 102.024, "mean_coordination": 5.667, "mean_bond_length_angstrom": 1.972, "formation_energy_ev_per_atom": -3.236, "bulk_modulus_gpa": 78.213, "shear_modulus_gpa": 39.772, "failures": [], "structure_from_the_learned_potential": {"cubic_cell_side_angstrom": 10.362, "positions_angstrom": {"Ba": [[6.091, 3.625, 6.389]], "O": [[0.654, 9.305, 7.875], [3.505, 5.378, 3.164], [9.796, 9.353, 5.533], [8.356, 7.387, 1.811], [3.14, 4.71, 6.094], [4.056, 3.598, 8.599], [7.24, 9.705, 1.814], [5.081, 3.265, 3.442], [9.815, 2.452, 2.979], [7.371, 1.514, 9.098], [8.091, 8.461, 7.535], [2.404, 2.799, 4.055], [4.94, 0.83, 8.165], [7.965, 2.261, 4.603], [0.161, 8.316, 3.229], [7.418, 2.333, 1.627], [6.366, 9.386, 9.413], [6.216, 8.764, 6.06], [8.94, 0.69, 7.188], [4.291, 7.067, 5.214], [3.939, 2.035, 5.973], [4.409, 8.71, 7.51], [9.412, 3.11, 8.242], [2.966, 8.94, 9.773], [8.757, 5.77, 8.589], [2.71, 0.078, 6.961], [9.55, 0.023, 2.637], [8.439, 7.299, 4.441], [0.359, 1.801, 5.546], [1.609, 10.118, 1.583], [6.43, 4.408, 9.353], [2.591, 1.387, 9.67], [2.82, 5.842, 10.16], [5.241, 1.098, 0.26], [0.538, 4.272, 5.767], [4.383, 10.187, 4.477], [6.131, 8.013, 3.422], [1.529, 0.0, 4.205], [4.884, 6.567, 8.858], [10.15, 6.715, 6.714], [9.142, 8.995, 9.94], [6.454, 0.747, 6.312], [10.074, 1.243, 9.57], [4.787, 3.868, 1.025], [2.444, 6.801, 7.778], [4.353, 9.213, 1.532], [7.683, 10.008, 4.274], [6.434, 6.35, 6.796], [6.37, 5.485, 4.082], [8.499, 4.292, 6.048], [2.424, 7.447, 2.061], [9.158, 4.365, 0.527], [1.032, 5.256, 2.069], [0.969, 4.652, 8.588], [6.99, 5.187, 1.671], [1.503, 6.329, 4.404], [1.15, 3.056, 0.652], [1.78, 8.257, 5.868], [6.008, 1.074, 3.134], [9.244, 4.755, 3.45], [3.667, 1.386, 2.158], [4.87, 6.417, 1.148], [7.08, 7.073, 9.819], [0.573, 7.117, 9.496], [1.749, 2.48, 7.56]], "Si": [[6.057, 0.603, 9.321], [8.887, 1.582, 8.515], [0.724, 9.847, 2.906], [1.657, 6.03, 9.045], [2.085, 6.092, 2.89]], "Ti": [[9.525, 3.225, 4.74], [10.285, 3.857, 1.784], [6.101, 7.092, 5.146], [0.82, 2.691, 9.326], [8.088, 1.302, 3.046], [5.633, 2.263, 1.694], [2.775, 6.478, 5.884], [7.955, 5.912, 3.056], [3.575, 7.55, 0.7], [7.763, 5.305, 10.108], [2.55, 8.819, 7.975], [7.65, 8.566, 0.361], [4.84, 10.215, 6.308], [0.887, 0.114, 5.965], [3.13, 0.292, 0.804], [9.649, 4.874, 7.3], [3.406, 1.938, 8.111], [4.652, 4.925, 9.744], [8.531, 8.735, 3.163], [5.505, 9.604, 2.948], [5.151, 5.025, 2.528], [0.177, 7.628, 5.184], [7.872, 9.869, 6.194], [9.751, 8.1, 8.414], [2.029, 3.253, 5.791], [3.94, 1.864, 4.018], [6.091, 7.678, 8.056]]}}, "structure_relaxed_by_dft": {"cubic_cell_side_angstrom": 10.372, "positions_angstrom": {"Ba": [[6.111, 3.634, 6.416]], "O": [[0.652, 9.286, 7.908], [3.526, 5.382, 3.172], [9.809, 9.361, 5.538], [8.354, 7.405, 1.82], [3.124, 4.729, 6.126], [4.061, 3.599, 8.64], [7.233, 9.714, 1.828], [5.09, 3.27, 3.442], [9.861, 2.451, 2.986], [7.361, 1.526, 9.119], [8.098, 8.456, 7.544], [2.418, 2.8, 4.075], [4.937, 0.839, 8.172], [7.986, 2.25, 4.604], [0.162, 8.331, 3.228], [7.434, 2.332, 1.629], [6.363, 9.393, 9.418], [6.222, 8.769, 6.062], [8.913, 0.68, 7.209], [4.273, 7.079, 5.232], [3.945, 2.045, 5.988], [4.41, 8.718, 7.514], [9.386, 3.127, 8.218], [2.983, 8.935, 9.791], [8.766, 5.792, 8.58], [2.704, 0.087, 6.971], [9.558, 0.025, 2.617], [8.484, 7.302, 4.428], [0.355, 1.772, 5.57], [1.606, 10.116, 1.551], [6.455, 4.416, 9.374], [2.618, 1.366, 9.695], [2.822, 5.863, 10.17], [5.241, 1.078, 0.276], [0.537, 4.243, 5.763], [4.393, 10.214, 4.493], [6.127, 8.024, 3.425], [1.534, 0.0, 4.179], [4.906, 6.529, 8.81], [10.184, 6.714, 6.715], [9.123, 9.023, 9.96], [6.457, 0.748, 6.318], [10.074, 1.278, 9.57], [4.811, 3.862, 1.033], [2.416, 6.835, 7.802], [4.355, 9.208, 1.549], [7.693, 10.001, 4.273], [6.454, 6.366, 6.777], [6.379, 5.504, 4.077], [8.507, 4.334, 6.008], [2.417, 7.453, 2.091], [9.19, 4.324, 0.499], [1.048, 5.238, 2.081], [0.954, 4.677, 8.587], [7.009, 5.209, 1.662], [1.5, 6.334, 4.417], [1.184, 3.057, 0.635], [1.778, 8.283, 5.866], [6.034, 1.085, 3.154], [9.254, 4.743, 3.43], [3.683, 1.361, 2.18], [4.862, 6.414, 1.122], [7.081, 7.076, 9.835], [0.541, 7.114, 9.547], [1.75, 2.495, 7.592]], "Si": [[6.051, 0.603, 9.331], [8.873, 1.597, 8.521], [0.728, 9.856, 2.877], [1.643, 6.051, 9.071], [2.097, 6.081, 2.908]], "Ti": [[9.549, 3.217, 4.732], [10.325, 3.833, 1.771], [6.074, 7.105, 5.137], [0.781, 2.749, 9.315], [8.082, 1.294, 3.048], [5.64, 2.258, 1.699], [2.752, 6.501, 5.907], [7.974, 5.909, 3.068], [3.558, 7.569, 0.729], [7.799, 5.308, 10.108], [2.549, 8.843, 7.994], [7.633, 8.574, 0.367], [4.84, 10.231, 6.325], [0.92, 0.098, 5.938], [3.15, 0.291, 0.806], [9.652, 4.898, 7.271], [3.405, 1.949, 8.155], [4.668, 4.95, 9.756], [8.558, 8.742, 3.157], [5.511, 9.62, 2.957], [5.173, 5.027, 2.513], [0.164, 7.642, 5.184], [7.873, 9.873, 6.196], [9.747, 8.104, 8.455], [2.057, 3.258, 5.813], [3.958, 1.872, 4.036], [6.108, 7.687, 8.046]]}}, "run_times": ["melt and quench on the learned potential PET-MAD-S 1.6 (with VASP's single points, to correct its pressure), 6 runs (98 to 100 atoms): 6,156 to 8,752 s each on 4 vCPUs (AMD EPYC, Intel Xeon).", "r²SCAN+rVV10 relaxation in VASP, 6 runs (98 to 100 atoms): 592 to 2,189 s each on 16 vCPUs (AMD EPYC).", "r²SCAN response to a field in VASP, 4 runs (98 to 100 atoms): 1,419 to 2,280 s each on 16 vCPUs (AMD EPYC, Intel Xeon).", "r²SCAN+rVV10 force constants in VASP, 4 runs (98 to 100 atoms): 789 to 2,385 s each on 16 vCPUs (AMD EPYC).", "r²SCAN+rVV10 elastic constants in VASP, 6 runs (98 to 100 atoms): 1,626 to 3,113 s each on 16 vCPUs (AMD EPYC, Intel Xeon).", "HSE06 levels in VASP, 4 runs (98 to 100 atoms): 257 to 461 s each on 16 vCPUs (AMD EPYC).", "r²SCAN optical spectrum in VASP, 4 runs (98 to 100 atoms): 552 to 1,587 s each on 16 vCPUs (AMD EPYC, Intel Xeon)."]}